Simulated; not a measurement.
{"formula": "Ba2EuSbO6", "space_group": "Fm-3m", "property": "relaxed structure and ground state", "method": {"name": "r²SCAN0", "program": "dft", "in_general": "The crystal is relaxed with density functional theory in a plane-wave PAW code, using r²SCAN0, a hybrid of r²SCAN with a quarter of exact exchange, with spin. DFT starts from a learned potential's guess (PET-MAD or PET-OMat) where that lies near the starting structure, and from the starting structure too where the guess goes far. A few collinear magnetic orders are tried wherever a moment survives, and the relaxation keeps the starting symmetry unless such an order lowers it. All this is at 0 K, for perfectly ordered crystals, without zero-point energy, spin–orbit coupling, a Hubbard U or long-range dispersion forces. Here r²SCAN relaxes each crystal first and searches its magnetic orders. r²SCAN0 then relaxes it again on a coarser k-mesh, and its energy is corrected to the usual mesh by the change that r²SCAN shows between the two. In HSE06, where we tested it, that leaves an error of about 2 meV per atom in an insulator, and up to 20 in a metal. Where both functionals give a crystal no moments and a gap of over 0.15 eV, and r²SCAN shows that the coarser mesh displaces its structure, that is corrected in the same way."}, "notes": ["Eu's 4f electrons are in the valence. Functionals often place such levels poorly, and we haven't tested r²SCAN0 on them."], "caution": "Some of these results are doubtful; see the notes after them.", "structure": {"cell": {"a": 8.463}, "sites": [["Ba", "8c", 0.25, 0.25, 0.25], ["Eu", "4a", 0, 0, 0], ["Sb", "4b", 0.5, 0.5, 0.5], ["O", "24e", 0.2671, 0, 0]], "relaxed_in": "r²SCAN0", "starting_structure": "a measured one from the Crystallography Open Database", "before_relaxation": {"space_group": "Fm-3m", "cell": {"a": 8.489}, "sites": [["Ba", "8c", 0.25, 0.25, 0.25], ["Eu", "4a", 0, 0, 0], ["Sb", "4b", 0.5, 0.5, 0.5], ["O", "24e", 0.265, 0, 0]]}}, "values": {"volume_Å3_per_atom": 15.15, "density_g_per_cm3": 7.06, "formation_energy_eV_per_atom": -2.77, "band_gap_eV": 5.1, "least_direct_gap_eV": 5.16, "magnetic_order": "ferromagnetic", "net_spin_moment_μB_per_formula_unit": 6.0, "largest_atomic_spin_moment_μB": 5.88}, "measured": ["Measured at an unlisted temperature: a = 8.489 Å (Zeitschrift für anorganische und allgemeine Chemie 510, 194, 1984; COD 1535913). The relaxed volume is 0.9% smaller. In the measured cell, the relaxed fractional coordinates put every atom within 0.02 Å of its measured place."], "notes_on_the_results": {"notes": ["Relaxed Ba₂EuSbO₆: space group Fm-3m, 10 atoms in the primitive cell, 15.15 Å³ per atom, 7.06 g/cm³", "Neighbours: Ba has 12 O at 3.00 Å [BaO₁₂ cuboctahedron]. Eu has 6 O at 2.26 Å [EuO₆ octahedron]. Sb has 6 O at 1.97 Å [SbO₆ octahedron]. O has 1 Sb at 1.97 Å, 1 Eu at 2.26 Å and 4 Ba at 3.00 Å. The shortest Ba–Eu distance is 3.66 Å and Ba–Sb 3.66 Å.", "Formation energy: −2.770 eV per atom, from bcc Ba (space group Im-3m), distorted bcc Eu (space group Cmme, antiferromagnetic in the lowest state that our search found in r²SCAN0), rhombohedral Sb (space group R-3m) and O₂ molecules.", "A moment of about 6 μB marks Eu as trivalent, or nearly so. The real trivalent ion has no moment in its ground state, since its orbital moment, which is left out here, cancels its spin. Functionals also tend to put its one empty majority-spin 4f level too low, which can make a gap far too narrow.", "Magnetism: ferromagnetic, with a net moment of 6.00 μB per formula unit (μ₀M = 0.461 T). The moments within atomic spheres, whose radii are about 0.4 of each atom's shortest bond and so grow with it, are Eu 5.88 μB. r²SCAN searched the magnetic orders from 11 collinear starts, and its best with opposed spins was then relaxed in r²SCAN0, as were parallel spins. In r²SCAN0 it lies 0.2 meV per Eu below them, which is too little to rank them. In r²SCAN itself, the best order with opposed spins lies 0.2 meV per Eu above parallel spins.", "r²SCAN had relaxed the crystal to 15.43 Å³ per atom.", "Band gap (r²SCAN0): 5.10 eV, indirect, from Γ to L. Both edges belong to the majority spin. The least direct gap within one spin is 5.16 eV, at L. On this structure r²SCAN's gap is 0.44 eV, and its least direct gap within one spin is 0.53 eV."], "on_the_method": {"caveats": ["A moment of about 6 μB marks Eu as trivalent, or nearly so. The real trivalent ion has no moment in its ground state, since its orbital moment, which is left out here, cancels its spin. Functionals also tend to put its one empty majority-spin 4f level too low, which can make a gap far too narrow."]}}, "run_times": {"this_calculation": ["r²SCAN single point, 11 runs (spin-polarised): from 7 s (10 atoms, 4×4×4 k-mesh, light settings) to 63 s (20 atoms, 64 k-points, light settings) on 4 vCPUs (AMD EPYC), summing to 4.2 min.", "r²SCAN single point (20 atoms, 256 k-points, spin-polarised): 46 s on 16 vCPUs (AMD EPYC).", "r²SCAN relaxation, 2 runs (spin-polarised): 19 s (10 atoms, 6×6×6 k-mesh, 4 steps) and 47 s (20 atoms, 108 k-points, 5 steps) on 16 vCPUs.", "r²SCAN single point, 8 runs (spin-polarised): from 6 s (10 atoms, 4×4×4 k-mesh) to 17 s (20 atoms, 32 k-points, light settings) on 4 vCPUs (AMD EPYC), summing to 96 s.", "r²SCAN single point, 2 runs (20 atoms, spin-polarised): 9 s (108 k-points) and 21 s (147 k-points) on 16 vCPUs.", "r²SCAN relaxation (10 atoms, 5×5×5 k-mesh, spin-polarised, 6 steps): 22 s on 16 vCPUs (Intel Xeon).", "r²SCAN0 single point, 3 runs (spin-polarised): from 19 s (10 atoms, 4×4×4 k-mesh) to 3.1 min (20 atoms, 32 k-points) on 16 vCPUs (AMD EPYC), summing to 3.7 min.", "PBEsol+U single point, 4 runs (spin-polarised): from 6 s (10 atoms, 16 k-points) to 14 s (20 atoms, 15 k-points) on 4 vCPUs (AMD EPYC), summing to 38 s.", "PBEsol+U search for the lowest filling of the orbitals, 2 runs (spin-polarised, light settings): 14 s (10 atoms, 16 k-points) and 1.8 min (20 atoms, 15 k-points) on 4 vCPUs (AMD EPYC).", "r²SCAN0 single point, 2 runs (spin-polarised): 3.5 min (10 atoms, 4×4×4 k-mesh) and 5.7 min (20 atoms, 32 k-points) on 16 vCPUs (AMD EPYC).", "r²SCAN0 relaxation, 2 runs (spin-polarised, 5 steps): 55 s (10 atoms, 4×4×4 k-mesh) and 2.5 min (20 atoms, 32 k-points) on 16 vCPUs (AMD EPYC).", "r²SCAN single point with band energies, 2 runs (10 atoms, 7×7×7 k-mesh, spin-polarised): 9 s (bands at 103 k-points) and 9 s (bands at 27 k-points) on 16 vCPUs (AMD EPYC).", "r²SCAN single point with band energies (10 atoms, 7×7×7 k-mesh, bands at 7 k-points, spin-polarised): 15 s on 4 vCPUs (AMD EPYC).", "Together these used 5.7 vCPU-hours."]}}